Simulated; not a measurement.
{"formula": "CePaSe3", "space_group": "Pnma", "property": "electric field gradients and quadrupole couplings", "method": {"name": "r²SCAN+rVV10", "program": "dft", "known_error": "In our tests on 74 crystals, none a known magnet or with a U, 83 quadrupole couplings lay typically 10% from the measured ones, but small ones can be far off, and in four salts with nearly degenerate d orbitals Fe's Mössbauer splittings were mostly 1.6 to 3 times too large."}, "notes": ["The gradients are for atoms at rest. Vzz is the tensor's principal value of largest size. A site's number counts its element's sites in the structure's order.", "Spin–orbit coupling is left out, which can move the gradients at and beside Ce and Pa. In our tests it moved some heavy elements' by next to nothing, and Bi's in Bi₂Se₃ by over half.", "The remaining notes are on the crystal's structure and ground state.", "Few compounds of Pa have been made, so a missing competing phase is likelier than usual.", "r²SCAN leaves the 4f electron of trivalent Ce at the Fermi level, which can make an insulator a metal. A partly filled 4f shell has several states in r²SCAN, and a calculation can end in one that is up to 0.1 eV per atom above the lowest.", "A partly filled 5f shell has several states in r²SCAN, and a calculation can end in one that is up to 0.1 eV per atom above the lowest, with another gap and another ranking of the magnetic orders.", "r²SCAN puts the filled 5f levels of protactinium too high and the empty ones too low, which can close a gap.", "r²SCAN+rVV10 can give a metal moments that are too large, or that the real one lacks, and can choose the wrong order."], "caution": "Some of these results are doubtful; see the notes after them.", "structure": {"cell": {"a": 7.815, "b": 4.154, "c": 16.112}, "sites": [["Ce", "4c", 0.103, 0.25, 0.203], ["Pa", "4c", 0.2591, 0.25, 0.9578], ["Se", "4c", 0.0051, 0.25, 0.3984], ["Se", "4c", 0.1751, 0.25, 0.7797], ["Se", "4c", 0.3766, 0.25, 0.5664]], "relaxed_in": "r²SCAN+rVV10", "starting_structure": "a calculated one from the Alexandria database"}, "values": {"sites": {"Ce": {"Vzz_1e21_V_per_m2": null}, "Pa": {"Vzz_1e21_V_per_m2": null}, "Se1": {"Vzz_1e21_V_per_m2": -4.63, "asymmetry": 0.29, "Vzz_axis": "along b"}, "Se2": {"Vzz_1e21_V_per_m2": 3.64, "asymmetry": 0.55, "Vzz_axis": "along b"}, "Se3": {"Vzz_1e21_V_per_m2": -3.12, "asymmetry": 0.89}}}, "ground_state": {"method": "r²SCAN+rVV10", "program": "dft", "energy_above_hull_meV_per_atom": 2, "magnetic_order": "antiferromagnetic"}, "notes_on_the_results": {"notes": ["In 10²¹ V/m², Vzz comes out as −17.6 (asymmetry 0.69) at Ce and −13.0 (asymmetry 0.88) at Pa. That isn't given as a value, since the f shell may be partly filled, and this calculation can't be relied on for which of its orbitals are filled.", "At Se1, a coarser mesh of k-points changes the gradient by 8%.", "At Se2, a coarser mesh of k-points changes the gradient by 23%.", "At Se3, a coarser mesh of k-points changes the gradient by 16%.", "By Löwdin's projections, Se1's p orbital along the axis of Vzz holds 1.53 electrons, and the two across it 1.50 each on average; Se2's p orbital along the axis of Vzz holds 1.51 electrons, and the two across it 1.53 each on average; Se3's p orbital along the axis of Vzz holds 1.53 electrons, and the two across it 1.47 each on average. These counts move charge from anions to cations, so they compare only between sites with like neighbours, and to about 0.03 electron. In our tests an imbalance of under 0.2 electron followed the gradient poorly.", "The gradients are those of the magnetic state, whose order, uneven filling of the orbitals or slight distortion can give a site a gradient or an asymmetry that the structure's symmetry forbids. Where it makes a site's atoms differ, the largest is given. Vzz runs from +3.53 to +3.64 at Se2, from −3.12 to −2.92 at Se3, from −17.6 to −7.3 at Ce and from −13.0 to −12.3 at Pa.", "Where the asymmetry is near 1, Vzz's sign and axis say little.", "The remaining notes are on the crystal's structure and ground state.", "The ground state's moments on protactinium are the spins alone, without the orbital moments that spin–orbit coupling brings. The real moments on protactinium, and their order, may be quite different, or they may vanish.", "Against the structure on which the magnetic orders were first compared, the lowest one's relaxation strains the crystal by up to 1.4%."]}, "run_times": {"this_property": ["r²SCAN+rVV10 single point with electric field gradients, 2 runs (20 atoms, spin-polarised): 18 min (180 k-points) and 31 min (360 k-points) on 16 vCPUs (Intel Xeon).", "r²SCAN+rVV10 single point with electric field gradients, with its SCF unconverged (20 atoms, 180 k-points, spin-polarised): 16 min on 16 vCPUs (Intel Xeon).", "r²SCAN+rVV10 single point, with its SCF unconverged (20 atoms, 180 k-points, spin-polarised): 8.8 min on 16 vCPUs (AMD EPYC).", "r²SCAN+rVV10 single point (20 atoms, 180 k-points, spin-polarised): 40 min on 32 vCPUs (Intel Xeon).", "Together these used 41 vCPU-hours."]}}